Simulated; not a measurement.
{"material": "amorphous SiO₂/largely crystalline HfO₂ with an oxide layer of 50% Mg and 50% Po, at 10.9×10¹⁴ cations/cm²", "family": "thinner and thicker dipole layers between amorphous silica and largely crystalline hafnia", "design": {"dopant": "Mg", "codopant": "Po", "share": 50, "cations": 12}, "added_cations_1e14_per_cm2": {"Mg": 5.44, "Po": 5.44}, "method": "Learned potentials made this structure. NEP89 quenched the two films, and PET-MAD relaxed them, and then, with every mass set to 25 u, melted the middle of the stack at 5000 K, held it at 3200 K for 4.5 ps, cooled it to 1400 K in 9 ps and then to 100 K, and relaxed it. r²SCAN at 500 eV (PAW, Γ point, dipole correction) then relaxed it for up to 12 steps, towards 0.12 eV/Å. Atoms tagged 0 stayed where the potentials put them, and those tagged 2 moved as one body. The undoped stacks' and crystalline oxides' values were calculated beforehand in the DFT code, with the same PAW files. A threshold shift is the vacuum step of a blank, which is the same stack with a layer of HfO₂, less this stack's. The blank's layer has as many cations as this one. What HSE06 adds to the blank is taken from a blank with eight. No cell was tested for whether bonds still join the silica to the hafnia.", "check_against_measurements": "At this dose the method failed its check. With La, Al and Y, mean shifts from the blank were 0.37 V off, where predicting no shift gives 0.29, though the three came out in the measured order. From the stack with no layer, which wasn't the check's zero, they were 0.20 V off. The measured values were interpolated or scaled from other doses, and the other elements and quantities are unchecked at this one. Measured with Mg alone, in other stacks: −0.2 V (Ritzenthaler et al., ICICDT 2015) and −0.5 V (Sato et al., VLSI Symposium 2008), both at unknown doses. No measured shift was compared for Po.", "limits": "There is no silicon channel, gate metal or fixed charge, and the layer was put at the interface by hand. The potentials have no explicit long-range electrostatics. PET-MAD's energies favour large dipoles more than r²SCAN's do, so it probably exaggerates differences between layers. The slab's free faces can set its gap. The melt's height is fixed by an assumed volume for each oxide, which the added thickness mostly repeats.", "note": "This is one small glass. Its step scatters from glass to glass by 0.6 to 1.2 V, depending on the layer, so only the mean of many is a prediction. A state's shares are as the DFT code divides it among the atoms, and another division would give other shares.", "zero_of_the_shifts": "The blank only adds HfO₂ to HfO₂, which should shift nothing, yet its vacuum step lies 0.41 ± 0.05 V from that of the stack with no layer, for an unknown cause. So the zero of these shifts is unsure by about that much, and those from the blank were mostly more negative than the measured ones.", "threshold_shift_of_all_cells_V": {"mean": -0.661, "standard_error": 0.072, "cells": 127, "mean_from_the_stack_with_no_layer": -0.252}, "r2SCAN": {"vacuum_step_hafnia_less_silica_eV": -0.083, "slab_gap_eV": 2.772, "highest_filled_state_shares": {"O": 0.93, "Si": 0.0, "Hf": 0.03, "Po": 0.04, "Mg": 0.01}, "lowest_empty_state_shares": {"O": 0.51, "Si": 0.06, "Hf": 0.0, "Po": 0.42, "Mg": 0.0}, "threshold_shift_V": -1.988, "largest_force_left_eV_per_angstrom": 0.269, "dopants": {"Mg": {"effective_coordination_number": 4.18, "oxygen_bond_angstrom": 2.03, "share_of_its_oxygens_on_Si": 0.21, "share_of_its_oxygens_on_Hf": 0.67}, "Po": {"effective_coordination_number": 4.14, "oxygen_bond_angstrom": 2.109, "share_of_its_oxygens_on_Si": 0.33, "share_of_its_oxygens_on_Hf": 0.67}}, "Si_O_Si_bridges": 42, "oxygens_on_one_Si": 12, "O_O_bonds": 0}, "structure_from_the_learned_potentials": {"cell_angstrom": [10.5, 10.5, 30.0], "elements": "O O O Si O O Si Si O O O O O O Si O O Si Si O O O Si O O Si Si Si Si O O O Si Si O O O O O O O O O Si O Si O O O O O O Si Si Si O Si O Si O Si O O Si O Si Si O O O O O O O Hf Hf O O O Hf O O O Hf O Hf Hf O O O O Hf O Hf O O Hf O Hf O Hf O O Hf O Hf O O O O O O Hf O O O O Hf Hf Hf O O O O O Hf O Hf O O O Hf Hf Hf O O Hf O Hf O O O O O O O Po Po Mg Po Po O O O O O O Mg O Mg O Mg Mg O Po Po O O O O O Mg O O", "tags": "010101000100110001111001111100000010100001110011001100111000000011110011212111122111122221111111211112222122122221112211222111121211211221221121111111111111111111111111111111", "positions_angstrom": [[1.491, 1.993, 8.896], [4.145, 4.259, 12.593], [9.067, 2.102, 5.39], [2.921, 9.489, 11.366], [9.126, 8.83, 7.548], [10.06, 10.317, 15.262], [10.117, 4.784, 8.272], [3.852, 3.66, 6.559], [1.049, 8.034, 7.615], [2.929, 8.168, 10.377], [8.272, 7.332, 5.548], [5.706, 0.946, 8.117], [7.733, 2.068, 9.808], [0.278, 10.191, 8.935], [5.2, 6.271, 7.174], [8.322, 10.027, 5.353], [3.523, 3.583, 8.119], [0.828, 0.861, 9.882], [4.904, 5.632, 12.949], [0.563, 6.472, 11.615], [6.997, 10.232, 10.026], [2.605, 4.09, 5.647], [10.39, 8.672, 8.55], [1.99, 4.442, 10.152], [8.427, 6.511, 11.564], [8.675, 2.126, 11.161], [5.953, 9.391, 10.962], [0.718, 4.865, 11.077], [1.323, 4.971, 6.021], [8.034, 4.657, 5.744], [4.728, 7.453, 6.168], [4.507, 6.543, 8.621], [7.152, 0.854, 8.868], [3.943, 8.838, 6.464], [2.432, 8.97, 12.819], [4.949, 4.838, 6.469], [10.021, 4.779, 9.873], [9.481, 3.463, 7.568], [6.614, 1.457, 5.671], [8.233, 0.871, 7.649], [0.058, 4.29, 5.282], [5.529, 8.246, 9.912], [3.794, 6.785, 13.093], [4.086, 7.96, 9.265], [1.112, 4.947, 7.65], [1.286, 8.006, 6.002], [10.165, 1.656, 10.689], [3.498, 2.446, 10.615], [4.82, 10.1, 6.037], [6.773, 6.34, 7.435], [0.554, 4.14, 12.461], [9.924, 7.942, 9.886], [9.26, 3.594, 5.951], [5.319, 1.043, 6.527], [2.626, 3.122, 9.406], [1.469, 6.952, 14.449], [4.632, 2.997, 11.646], [9.29, 6.03, 7.632], [9.034, 8.709, 5.923], [0.013, 8.662, 5.274], [8.076, 6.075, 6.551], [2.578, 8.879, 5.614], [1.52, 6.485, 5.524], [8.101, 0.973, 6.026], [4.619, 6.959, 17.175], [2.746, 7.761, 13.879], [9.757, 7.48, 11.422], [1.888, 0.136, 10.888], [3.565, 8.89, 8.043], [4.25, 2.17, 6.131], [5.23, 1.911, 12.682], [8.356, 1.313, 12.504], [6.984, 5.341, 24.02], [5.017, 10.234, 16.278], [4.272, 5.578, 24.12], [4.685, 8.847, 20.491], [2.732, 0.828, 20.82], [0.535, 10.016, 20.808], [5.217, 6.949, 20.216], [4.388, 1.675, 24.159], [8.296, 0.226, 24.162], [8.906, 5.938, 14.359], [7.842, 3.925, 20.946], [9.392, 9.004, 20.148], [9.648, 7.557, 16.531], [7.053, 7.268, 23.333], [1.49, 3.534, 22.55], [5.35, 7.291, 24.552], [0.07, 3.458, 24.139], [3.022, 8.943, 19.307], [2.256, 10.266, 17.18], [1.401, 3.61, 18.76], [7.546, 5.447, 17.439], [1.594, 0.192, 19.162], [8.269, 1.394, 21.852], [5.606, 0.226, 20.64], [9.646, 9.048, 23.955], [2.58, 5.475, 18.712], [4.056, 5.218, 20.361], [2.875, 1.916, 18.67], [3.84, 8.817, 17.27], [8.112, 8.026, 24.726], [8.399, 6.151, 22.188], [9.262, 5.078, 23.713], [5.779, 1.925, 22.726], [4.362, 1.78, 20.182], [2.802, 2.085, 23.077], [4.982, 5.365, 22.305], [7.05, 0.555, 14.453], [2.418, 4.991, 23.556], [3.067, 10.467, 24.319], [8.571, 8.982, 22.244], [6.474, 3.847, 22.571], [8.36, 0.127, 19.701], [3.394, 9.267, 22.047], [5.012, 3.446, 20.913], [10.345, 6.738, 24.199], [4.261, 8.905, 23.789], [7.475, 6.926, 13.493], [6.255, 6.672, 18.377], [4.719, 3.625, 24.634], [5.58, 10.486, 24.279], [8.107, 3.265, 23.618], [5.365, 4.89, 18.778], [0.043, 7.182, 20.375], [9.132, 5.719, 20.389], [5.333, 1.751, 18.314], [9.473, 1.77, 23.496], [0.304, 1.807, 19.012], [0.294, 0.32, 24.106], [2.329, 3.772, 20.615], [8.974, 2.257, 20.078], [6.916, 0.085, 22.653], [0.422, 8.868, 16.514], [10.098, 4.133, 19.564], [2.965, 7.318, 24.015], [1.775, 0.189, 22.586], [1.951, 7.625, 17.331], [1.382, 6.796, 22.808], [5.886, 8.739, 22.386], [0.323, 1.938, 21.96], [0.107, 5.088, 22.117], [0.924, 8.764, 22.922], [8.012, 2.46, 18.381], [6.014, 6.068, 11.772], [7.812, 0.057, 16.919], [7.234, 4.975, 10.473], [3.967, 1.841, 16.726], [6.728, 0.172, 18.516], [6.907, 2.562, 14.07], [5.492, 9.687, 14.312], [2.638, 6.559, 21.166], [5.987, 5.662, 14.147], [4.474, 10.042, 11.37], [9.498, 8.507, 12.617], [2.663, 3.528, 16.862], [6.876, 8.326, 14.833], [8.888, 10.172, 13.591], [8.538, 2.723, 15.406], [0.193, 5.696, 13.595], [5.691, 3.644, 10.585], [6.611, 3.689, 17.69], [1.802, 7.264, 19.483], [5.682, 2.88, 15.888], [9.259, 1.307, 16.706], [2.501, 5.704, 16.609], [8.316, 3.689, 11.657], [5.576, 8.958, 18.574], [6.655, 8.871, 12.314], [3.508, 8.444, 15.137], [0.024, 9.453, 18.386], [9.164, 5.733, 16.394], [8.036, 7.279, 19.579], [0.587, 4.957, 17.074]]}, "structure_after_r2SCAN": {"cell_angstrom": [10.5, 10.5, 30.0], "elements": "O O O Si O O Si Si O O O O O O Si O O Si Si O O O Si O O Si Si Si Si O O O Si Si O O O O O O O O O Si O Si O O O O O O Si Si Si O Si O Si O Si O O Si O Si Si O O O O O O O Hf Hf O O O Hf O O O Hf O Hf Hf O O O O Hf O Hf O O Hf O Hf O Hf O O Hf O Hf O O O O O O Hf O O O O Hf Hf Hf O O O O O Hf O Hf O O O Hf Hf Hf O O Hf O Hf O O O O O O O Po Po Mg Po Po O O O O O O Mg O Mg O Mg Mg O Po Po O O O O O Mg O O", "tags": "010101000100110001111001111100000010100001110011001100111000000011110011212111122111122221111111211112222122122221112211222111121211211221221121111111111111111111111111111111", "positions_angstrom": [[1.491, 1.993, 8.896], [4.17, 4.144, 12.529], [9.067, 2.102, 5.39], [2.954, 9.51, 11.325], [9.126, 8.83, 7.548], [10.131, 10.072, 15.133], [10.117, 4.784, 8.272], [3.852, 3.66, 6.559], [1.049, 8.034, 7.615], [2.949, 8.168, 10.369], [8.272, 7.332, 5.548], [5.706, 0.946, 8.117], [7.739, 2.075, 9.786], [0.268, 10.188, 8.943], [5.2, 6.271, 7.174], [8.322, 10.027, 5.353], [3.523, 3.583, 8.119], [0.83, 0.866, 9.871], [4.858, 5.558, 12.844], [0.553, 6.433, 11.585], [7.04, 10.226, 10.015], [2.605, 4.09, 5.647], [10.39, 8.672, 8.55], [2.014, 4.416, 10.155], [8.397, 6.442, 11.459], [8.692, 2.104, 11.142], [5.975, 9.375, 10.909], [0.737, 4.827, 11.076], [1.323, 4.971, 6.021], [8.034, 4.657, 5.744], [4.728, 7.453, 6.168], [4.507, 6.543, 8.621], [7.152, 0.854, 8.868], [3.943, 8.838, 6.464], [2.54, 9.008, 12.799], [4.949, 4.838, 6.469], [10.041, 4.744, 9.868], [9.481, 3.463, 7.568], [6.614, 1.457, 5.671], [8.233, 0.871, 7.649], [0.058, 4.29, 5.282], [5.561, 8.266, 9.824], [3.648, 6.629, 12.921], [4.097, 7.961, 9.253], [1.112, 4.947, 7.65], [1.286, 8.006, 6.002], [10.189, 1.71, 10.636], [3.509, 2.373, 10.573], [4.82, 10.1, 6.037], [6.773, 6.34, 7.435], [0.591, 4.122, 12.468], [9.928, 7.905, 9.858], [9.26, 3.594, 5.951], [5.319, 1.043, 6.527], [2.638, 3.098, 9.404], [1.401, 7.122, 14.392], [4.686, 2.9, 11.578], [9.29, 6.03, 7.632], [9.034, 8.709, 5.923], [0.013, 8.662, 5.274], [8.076, 6.075, 6.551], [2.578, 8.879, 5.614], [1.52, 6.485, 5.524], [8.101, 0.973, 6.026], [4.672, 6.692, 17.01], [2.779, 7.721, 13.78], [9.728, 7.405, 11.374], [1.886, 0.132, 10.875], [3.565, 8.89, 8.043], [4.25, 2.17, 6.131], [5.364, 1.844, 12.566], [8.445, 1.22, 12.431], [7.095, 5.093, 23.821], [5.122, 10.052, 16.19], [4.383, 5.33, 23.921], [4.793, 8.59, 20.324], [2.826, 0.59, 20.628], [0.64, 9.77, 20.596], [5.334, 6.697, 20.036], [4.5, 1.428, 23.96], [8.407, -0.021, 23.963], [8.867, 5.745, 14.237], [7.974, 3.674, 20.745], [9.507, 8.756, 19.928], [9.655, 7.284, 16.366], [7.165, 7.021, 23.134], [1.601, 3.286, 22.352], [5.462, 7.043, 24.354], [0.181, 3.211, 23.94], [3.131, 8.72, 19.116], [2.483, 10.146, 16.985], [1.502, 3.382, 18.579], [7.629, 5.15, 17.328], [1.701, -0.045, 18.97], [8.368, 1.148, 21.66], [5.722, -0.029, 20.42], [9.758, 8.801, 23.756], [2.661, 5.269, 18.533], [4.161, 4.977, 20.19], [2.974, 1.694, 18.512], [3.955, 8.578, 17.124], [8.224, 7.779, 24.527], [8.51, 5.903, 21.99], [9.373, 4.83, 23.514], [5.89, 1.677, 22.527], [4.469, 1.537, 20.027], [2.914, 1.837, 22.879], [5.094, 5.118, 22.106], [7.12, 0.434, 14.33], [2.529, 4.743, 23.358], [3.178, 10.22, 24.12], [8.682, 8.734, 22.046], [6.585, 3.599, 22.372], [8.49, -0.112, 19.497], [3.502, 9.036, 21.849], [5.137, 3.202, 20.718], [10.456, 6.49, 24.0], [4.373, 8.657, 23.59], [7.474, 6.807, 13.415], [6.337, 6.416, 18.202], [4.83, 3.378, 24.435], [5.691, 10.238, 24.08], [8.218, 3.018, 23.419], [5.408, 4.643, 18.586], [0.144, 6.942, 20.158], [9.233, 5.478, 20.194], [5.406, 1.526, 18.154], [9.585, 1.522, 23.297], [0.417, 1.573, 18.801], [0.406, 0.073, 23.908], [2.449, 3.537, 20.413], [9.112, 2.016, 19.935], [7.027, -0.162, 22.455], [0.472, 8.53, 16.24], [10.214, 3.908, 19.349], [3.076, 7.071, 23.816], [1.887, -0.059, 22.387], [2.055, 7.418, 17.145], [1.493, 6.548, 22.609], [5.998, 8.492, 22.187], [0.395, 1.728, 21.725], [0.222, 4.843, 21.906], [1.035, 8.517, 22.723], [8.136, 2.196, 18.219], [5.99, 5.974, 11.675], [7.83, -0.215, 16.77], [7.225, 4.884, 10.412], [3.975, 1.57, 16.611], [6.796, -0.086, 18.395], [7.016, 2.469, 14.102], [5.586, 9.585, 14.253], [2.757, 6.349, 20.963], [5.902, 5.648, 14.067], [4.503, 10.056, 11.28], [9.456, 8.398, 12.586], [2.777, 3.328, 16.732], [6.955, 8.217, 14.748], [8.935, 10.092, 13.529], [8.671, 2.478, 15.333], [0.215, 5.691, 13.599], [5.668, 3.591, 10.462], [6.668, 3.392, 17.595], [1.902, 7.052, 19.296], [5.781, 2.691, 15.76], [9.304, 1.002, 16.661], [2.637, 5.476, 16.486], [8.282, 3.657, 11.637], [5.683, 8.678, 18.391], [6.627, 8.77, 12.237], [3.703, 8.244, 14.988], [0.162, 9.22, 18.137], [9.242, 5.433, 16.303], [8.134, 7.041, 19.383], [0.686, 4.764, 16.829]]}, "run_times": ["melt and quench of 2 cells with the learned potential PET-MAD, 64 runs (174 atoms): 2,159 to 5,844 s each on 4 vCPUs (AMD EPYC, Intel Xeon).", "r²SCAN relaxation, 128 runs (174 atoms): 508 to 2,954 s each on 16 vCPUs (AMD EPYC, Intel Xeon).", "HSE06 single point, 4 runs (174 atoms): 959 to 1,443 s each on 16 vCPUs (AMD EPYC)."]}